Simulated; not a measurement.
{"formula": "MgTa5Ru6", "space_group": "Immm", "property": "electric field gradients and quadrupole couplings", "method": {"name": "r²SCAN", "program": "dft", "known_error": "In our tests on 74 crystals, none a known magnet or with a U, 83 quadrupole couplings lay typically 10% from the measured ones, but small ones can be far off, and in four salts with nearly degenerate d orbitals Fe's Mössbauer splittings were mostly 1.6 to 3 times too large."}, "notes": ["The gradients are for atoms at rest. Vzz is the tensor's principal value of largest size. A coupling is the size of eQVzz/h, for the isotope's tabulated quadrupole moment Q (Stone, IAEA, INDC(NDS)-0833, 2021). A site's number counts its element's sites in the structure's order.", "Spin–orbit coupling is left out, which can move the gradients at and beside Ta. In our tests it moved some heavy elements' by next to nothing, and Bi's in Bi₂Se₃ by over half.", "The gradients are those of the magnetic state, whose order, uneven filling of the orbitals or slight distortion can give a site a gradient or an asymmetry that the structure's symmetry forbids. Where it makes a site's atoms differ, the largest is given. An NQR line leaves out the hyperfine field of that order, which would split it."], "caution": "Some of these results are doubtful; see the notes after them.", "structure": {"cell": {"a": 4.448, "b": 6.274, "c": 13.319}, "sites": [["Mg", "2a", 0, 0, 0], ["Ta", "2d", 0.5, 0, 0.5], ["Ta", "4i", 0, 0, 0.335], ["Ta", "4j", 0.5, 0, 0.1654], ["Ru", "4h", 0, 0.249, 0.5], ["Ru", "8l", 0, 0.25, 0.1681]], "relaxed_in": "r²SCAN", "starting_structure": "a calculated one from the Alexandria database"}, "values": {"sites": {"Mg": {"Vzz_1e21_V_per_m2": -0.12, "asymmetry": 0.2, "Vzz_axis": "along a", "isotope": "25Mg", "quadrupole_coupling_size_MHz": 0.579, "highest_NQR_line_MHz": 0.172}, "Ta1": {"Vzz_1e21_V_per_m2": 9.34, "asymmetry": 0.98, "isotope": "181Ta", "quadrupole_coupling_size_MHz": 716, "highest_NQR_line_MHz": 138}, "Ta2": {"Vzz_1e21_V_per_m2": 0.8, "asymmetry": 0.57, "isotope": "181Ta", "quadrupole_coupling_size_MHz": 61.7, "highest_NQR_line_MHz": 12.8}, "Ta3": {"Vzz_1e21_V_per_m2": -4.45, "asymmetry": 0.75, "isotope": "181Ta", "quadrupole_coupling_size_MHz": 341, "highest_NQR_line_MHz": 68.7}, "Ru1": {"Vzz_1e21_V_per_m2": 0.85, "asymmetry": 0.05, "isotope": "101Ru", "quadrupole_coupling_size_MHz": 9.47, "highest_NQR_line_MHz": 2.84}, "Ru2": {"Vzz_1e21_V_per_m2": -0.41, "asymmetry": 0.95, "isotope": "101Ru", "quadrupole_coupling_size_MHz": 4.55, "highest_NQR_line_MHz": 1.21}}}, "ground_state": {"method": "r²SCAN", "program": "dft", "energy_above_hull_meV_per_atom": 39, "magnetic_order": "ferromagnetic", "kind_of_order_is_decided_in_this_method": false}, "notes_on_the_results": {"notes": ["At Ta1, Ta2, Ta3, Ru1 and Ru2, a coarser mesh of k-points may change the gradient by up to a quarter, or by 0.04 × 10²¹ V/m² where it is small.", "Where the asymmetry is near 1, Vzz's sign and axis say little.", "The remaining notes are on the crystal's structure and ground state.", "The magnetic order is undecided, since the lowest states are too close to rank with confidence. DFT often gives a metal weak moments that the real one lacks, so this one's may not be real."]}, "run_times": {"this_property": ["r²SCAN single point with electric field gradients, 2 runs (12 atoms, spin-polarised): 39 s (480 k-points) and 69 s (1,080 k-points) on 16 vCPUs (AMD EPYC)."]}}